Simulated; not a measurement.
{"formula": "Ti3Rh2Ir", "space_group": "P4/mmm", "property": "electric field gradients and quadrupole couplings", "method": {"name": "r²SCAN", "program": "dft", "known_error": "These runs use the DFT code's usual PAW data, as the ground state did."}, "notes": ["The gradients are for atoms at rest. Vzz is the tensor's principal value of largest size. A coupling is the size of eQVzz/h, for the isotope's tabulated quadrupole moment Q (Stone, IAEA, INDC(NDS)-0833, 2021). A site's number counts its element's sites in the structure's order.", "Spin–orbit coupling is left out, which can move the gradients at and beside Ir. In our tests it moved some heavy elements' by next to nothing, and Bi's in Bi₂Se₃ by over half.", "The gradients are those of the magnetic state, whose order, uneven filling of the orbitals or slight distortion can give a site a gradient or an asymmetry that the structure's symmetry forbids. Where it makes a site's atoms differ, the largest is given. An NQR line leaves out the hyperfine field of that order, which would split it."], "caution": "Some of these results are doubtful; see the notes after them.", "values": {"sites": {"Ti1": {"Vzz_1e21_V_per_m2": -1.08, "asymmetry": 0.0, "isotope": "49Ti", "quadrupole_coupling_size_MHz": 6.47, "highest_NQR_line_MHz": 1.39}, "Ti2": {"Vzz_1e21_V_per_m2": 0.17, "asymmetry": 0.0, "isotope": "49Ti", "quadrupole_coupling_size_MHz": 1.0, "highest_NQR_line_MHz": 0.215}, "Rh": {"Vzz_1e21_V_per_m2": 4.72, "asymmetry": 0.0}, "Ir": {"Vzz_1e21_V_per_m2": -2.16, "asymmetry": 0.0, "Vzz_axis": "along c", "isotope": "191Ir", "quadrupole_coupling_size_MHz": 42.6, "highest_NQR_line_MHz": 21.3}}}, "structure": {"cell": {"a": 2.939, "c": 10.27}, "sites": [["Ti", "1a", 0, 0, 0], ["Ti", "2g", 0, 0, 0.3331], ["Rh", "2h", 0.5, 0.5, 0.1734], ["Ir", "1d", 0.5, 0.5, 0.5]], "relaxed_in": "r²SCAN", "starting_structure": "a calculated one from the Alexandria database"}, "ground_state": {"method": "r²SCAN", "program": "dft", "energy_above_hull_meV_per_atom": 24, "magnetic_order": "antiferromagnetic", "kind_of_order_is_decided_in_this_method": false}, "notes_on_the_results": {"notes": ["By Löwdin's projections in the DFT code, Ir's d orbitals hold 7.97 electrons, and dxy + dx²−y² − (dxz + dyz)/2 − dz² is −0.07, with z along the axis of Vzz. These counts move charge from anions to cations, so they compare only between sites with like neighbours, and to about 0.03 electron. A positive imbalance makes Vzz more positive, but uneven p orbitals, which aren't counted, often outweigh it.", "The gradient at Ir is less sure than the known error says.", "At Ti1, Ti2 and Rh, a coarser mesh of k-points may change the gradient by up to a quarter, or by 0.04 × 10²¹ V/m² where it is small.", "The remaining notes are on the crystal's structure and ground state.", "The magnetic order is undecided, since the lowest states are too close to rank with confidence. DFT often gives a metal weak moments that the real one lacks, so this one's may not be real."]}, "run_times": {"this_property": ["r²SCAN single point with electric field gradients (12 atoms, 1,024 k-points, spin-polarised): 7.1 min on 4 vCPUs (Intel Xeon).", "r²SCAN single point with electric field gradients on a coarser k-mesh as a check (12 atoms, 576 k-points, spin-polarised): 86 s on 4 vCPUs (Intel Xeon).", "r²SCAN single point (12 atoms, 576 k-points, spin-polarised): 33 s on 16 vCPUs (AMD EPYC).", "Together these used 43 vCPU-minutes."]}}